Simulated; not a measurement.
{"step": "Si–H → bare Si + H in a nearby bond, in a cell of charge +1", "site": "a dangling bond on Si, backed by two Si and one O", "place": "0.6 Å into the Si from interface 2, the lower (001) face of Si under HfO₂", "stack": "HfO₂ on Si(001)", "series": ["H that leaves one passivated site, to end in a nearby bond (at H122, a dangling bond on Si, backed by two Si and one O) in a stack of HfO₂ on Si(001), by the charge", "the step X–H → bare X + H in a nearby bond, in a cell of charge +1 (X is the site's own atom), at the dangling bonds in a stack of HfO₂ on Si(001)"], "model": "The clean cell has 237 atoms and is 10.9 × 10.9 Å in the plane. It repeats 17 Å of Si and 14 Å of amorphous HfO₂, with no vacuum. The cell is a periodic stack of 17 Å of Si(001), at its own r²SCAN lattice in the plane, and 14 Å of amorphous HfO₂, of about 10.0 g/cm³. The channel's two faces have 24 Si–O and 4 Si–H bonds, and 2 Si–Si between their own atoms. The film has just enough oxygen to close every shell. The learned potentials NEP89 and PET-MAD melted the film and cooled it over about 160 ps, with restraints that kept the faces' chosen bonds, the layers and a small dipole, and kept it from crystallising. It was chosen from several such quenches for a clean gap and a weak field in the channel, in r²SCAN. r²SCAN made and undid 24 defects in it, to let it settle, and relaxed its atoms and its period. A real interface has many local structures, and this is only one model.", "method": "Plane-wave PAW DFT in our DFT code, with waves that fade out about a cutoff of 510 eV and end at 561, the one k-point (¼, ¼, ¼) and 0.01 eV of Gaussian smearing. A model of springs sketched routes for this step, with its possible partners and the sides from which they meet. A learned potential followed those, and proposed 4 routes. The meta-GGA r²SCAN took a single point at each one's top, and relaxed the ends of each, with all atoms free in a fixed lattice. It ran a climbing-image nudged elastic band of five inner images on 2 of them, and the one with about the lowest top is given, with a preference for the named bonds and for low ends. The screened hybrid HSE06 then relaxed that route's ends and band again. The values in the double range-separated hybrid HISS are single points on HSE06's structures. A charge's periodic images are removed by this study's own solution of Komsa and Pasquarello's model for layered dielectrics. A band edge is the bulk's in the same functional, lined up by the potential in its layer. Every functional's start, top and end were solved with a search for lower electronic states. This is one step at one site of one model, and another mechanism can be lower. The energies have no vibrations, tunnelling or temperature.", "known_errors": "Against 10 measured activation energies of H₂'s reaction with dangling bonds and of the H's loss, with zero-point terms, HSE06 was 0.35 eV off on average (16% of their size). That missed our marks, but beat predicting no change between like cases. The others' mean misses were: HISS 0.36 eV (17%), r²SCAN 0.39 eV (18%). At the Si and Ge of a channel, its barriers counted from H₂ in the gas were on average 0.33 eV too low (21%), and its energies to free an H atom 0.48 eV too high (18%). Some of the measured barriers count from H₂ dissolved in the oxide, which could move that first error by 0.1 eV (6%) either way. Those are all in Si, SiGe, SiC or SiO₂, and no other material's, passivant's or step's energy was checked. This stack's HSE06 barrier for holes from Si into amorphous HfO₂, as a mean over its interfaces, is 0.20 eV (8%) under the median of 6 laboratories' measurements, which span 0.6 eV. This stack's HSE06 barrier for electrons from the valence edge of Si into amorphous HfO₂, as a mean over its interfaces, is 0.07 eV (2%) under one laboratory's measurement. In 162 cases drawn at random, a wider search from another seed found a top over 0.1 eV lower in r²SCAN for 11, by up to 1.05 eV (65% of its barrier). In 124 cases, VASP's r²SCAN barrier on the same structures differed by 0.01 eV on average (0.9%).", "notes": ["In HSE06, HISS and r²SCAN the start has a hole in the stack's own bands, or on atoms further from the site. Its energy then may depend on this thin cell, so no barrier or reaction energy uses it."], "conventions": "The reaction energy is the end's less the start's. Each is this route's own local minimum, with the reactants or the products side by side, and their lowest form can lie well under it. Atoms keep their numbers in the clean stack, but for added ones and the site's own H, which follow those, and z runs across the layers. Each near atom is given in one periodic image, so a bond may cross the cell's edge. An IAO charge is an atom's charge in our DFT code's intrinsic atomic orbitals. This thin cell's gap is wider than the bulk's, so it can hold a carrier on atoms that it would leave in a thick layer.", "bonds_in_HSE06": {"broken": ["Si3–Si11", "Si4–H238", "O123–Hf211"], "formed": ["Si3–H238", "Si11–H238"]}, "reverse_barrier_eV": {"HSE06": 0.58, "HISS": 0.73, "r²SCAN": 0.52}, "eV over the neutral passivated site alone and a hole at the valence edge of Si": {"top": {"HSE06": 2.25, "HISS": 2.24, "r²SCAN": 2.39}, "end": {"HSE06": 1.67, "HISS": 1.51, "r²SCAN": 1.87}}, "paths": {"HSE06": {"distance_along_it_angstrom": [0.0, 1.0, 1.74, 2.71, 3.52, 4.34, 5.02], "uncorrected_energy_eV": [0.0, 0.19, 1.09, 1.58, 1.9, 1.42, 1.32], "lengths_angstrom": {"Si3–Si11": [2.35, 2.37, 2.38, 2.36, 2.51, 2.9, 3.01], "Si3–H238": [4.03, 3.59, 3.08, 2.75, 2.11, 1.65, 1.63], "Si4–H238": [1.49, 1.48, 1.5, 1.62, 1.99, 2.68, 2.96], "Si11–H238": [3.18, 2.91, 2.33, 1.64, 1.56, 1.58, 1.6], "O123–Hf211": [2.49, 2.98, 3.11, 2.95, 2.96, 3.0, 3.17]}}, "r²SCAN": {"distance_along_it_angstrom": [0.0, 0.7, 1.56, 2.22, 3.04, 3.9, 4.81], "uncorrected_energy_eV": [0.0, 0.2, 1.52, 1.72, 2.02, 1.61, 1.51], "lengths_angstrom": {"Si3–Si11": [2.35, 2.36, 2.38, 2.36, 2.51, 2.92, 3.02], "Si3–H238": [4.03, 3.49, 2.85, 2.71, 2.07, 1.64, 1.62], "Si4–H238": [1.49, 1.49, 1.51, 1.62, 2.01, 2.71, 2.99], "Si11–H238": [3.19, 2.9, 2.09, 1.65, 1.56, 1.58, 1.6], "O123–Hf211": [2.44, 2.52, 2.56, 2.57, 2.6, 2.66, 3.08]}}}, "hydrogen's_vibrations_in_r²SCAN": {"moving_atoms_with_all_others_held": ["H238"], "harmonic_modes_per_cm": {"start": [651, 739, 2133], "top": ["507i", 725, 1790], "end": [556, 996, 1893]}, "zero_point_energy_to_add_eV": {"barrier": {"H": -0.062, "D": -0.044}, "reverse_barrier": {"H": -0.058, "D": -0.041}, "reaction_energy": {"H": -0.005, "D": -0.003}}}, "rates": {"about": "Estimates as (kT/h) exp(−barrier/kT), with any zero-point term above, and with no entropy or tunnelling. They are for atoms that already lie as at that end, so the supply of a reactant isn't in them. A barrier under 0.15 eV has none, nor has a path with no top between its ends, or an end that is held or that lies over a dip. The isotope ratio is from the harmonic partition functions of the modes above. An error of 0.1 eV is a factor of 18 at 125 °C, and of 6 at 400 °C.", "reverse at 125 °C": {"log10_per_second": {"HSE06": 6.3, "HISS": 4.4, "r²SCAN": 7.1}, "spread_in_decades": 2.7, "rate_over_that_with_D_for_every_moving_H": 1.8}, "reverse at 400 °C": {"log10_per_second": {"HSE06": 9.2, "HISS": 8.1, "r²SCAN": 9.7}, "spread_in_decades": 1.6, "rate_over_that_with_D_for_every_moving_H": 1.6}}, "electrons_in_HSE06": {"gap of Si, eV": 1.13, "start": {"iao_charges": {"H238": -0.12, "Si4": 0.7, "Si3": 1.08, "Si11": -0.15}, "hirshfeld_spins": {"Si95": 0.03, "Si104": 0.03, "Si77": 0.02, "Si86": 0.02}}, "top": {"iao_charges": {"H238": 0.04, "Si4": 0.58, "Si3": 1.14, "Si11": -0.02}, "hirshfeld_spins": {"Si4": 0.54, "Si12": 0.09, "Si11": 0.08}, "localised orbitals over the valence edge of Si": [{"eV": -0.7, "spin": "up", "filling": 1.0, "largest_shares": {"Si4": 0.25, "Si12": 0.06, "Si11": 0.05}}, {"eV": 0.97, "spin": "down", "filling": 0.0, "largest_shares": {"Si4": 0.35, "Si11": 0.09, "Si12": 0.07, "H238": 0.06}}]}, "end": {"iao_charges": {"H238": -0.15, "Si4": 0.54, "Si3": 1.27, "Si11": 0.15}, "hirshfeld_spins": {"Si4": 0.55, "Si11": 0.09}, "localised orbitals over the valence edge of Si": [{"eV": -0.66, "spin": "up", "filling": 1.0, "largest_shares": {"Si4": 0.22, "Si11": 0.04, "Si12": 0.04}}, {"eV": 1.0, "spin": "down", "filling": 0.0, "largest_shares": {"Si4": 0.34, "Si11": 0.12, "Si12": 0.06}}]}}, "ends_in_HSE06": {"start": [{"atom": "H238", "bonds_angstrom": {"Si4": 1.487}}, {"atom": "Si4", "bonds_angstrom": {"H238": 1.487, "O117": 1.634, "Si11": 2.318, "Si12": 2.326}, "bond_angles_degrees": [101.9, 105.2, 110.7, 110.8, 111.7, 115.7]}, {"atom": "Si3", "bonds_angstrom": {"O121": 1.606, "O118": 1.635, "Si14": 2.328, "Si11": 2.347}, "bond_angles_degrees": [100.4, 107.1, 108.8, 108.9, 110.6, 120.1]}, {"atom": "Si11", "bonds_angstrom": {"Si4": 2.318, "Si19": 2.335, "Si20": 2.342, "Si3": 2.347}, "bond_angles_degrees": [103.3, 104.2, 108.8, 112.7, 113.5, 114.5]}], "end": [{"atom": "H238", "bonds_angstrom": {"Si11": 1.599, "Si3": 1.63}, "bond_angles_degrees": [137.2]}, {"atom": "Si4", "bonds_angstrom": {"O117": 1.628, "Si12": 2.315, "Si11": 2.318}, "bond_angles_degrees": [103.7, 104.7, 109.3]}, {"atom": "Si3", "bonds_angstrom": {"O121": 1.577, "O118": 1.602, "H238": 1.63, "Si14": 2.28}, "bond_angles_degrees": [98.8, 99.8, 110.5, 113.9, 115.4, 115.8]}, {"atom": "Si11", "bonds_angstrom": {"H238": 1.599, "Si4": 2.318, "Si20": 2.327, "Si19": 2.33}, "bond_angles_degrees": [93.4, 96.5, 108.8, 115.8, 117.1, 120.7]}]}, "near_atoms_in_HSE06_angstrom": {"start": {"H238": [1.79, 0.78, -1.01], "Si11": [-0.12, -0.02, 1.41], "Si4": [1.14, 1.46, 0.14], "Si3": [-1.28, -1.58, 0.09], "O117": [0.08, 2.59, -0.38], "O118": [-0.08, -2.63, -0.25], "O121": [-1.98, -1.12, -1.28], "O134": [0.34, -0.87, -3.02], "Si20": [1.33, -1.32, 2.71], "Si19": [-1.52, 1.39, 2.64], "Si2": [1.14, -3.69, -0.01], "Si1": [-1.1, 3.72, -0.16], "O202": [0.79, 2.23, -3.21], "Hf174": [-1.66, -1.6, -3.18], "Si16": [-2.82, 2.72, 1.14], "Si14": [-2.84, -2.73, 1.38], "Si12": [2.67, 2.75, 1.32], "Hf179": [1.47, 0.43, -4.08], "O197": [2.81, -0.94, -3.52], "O155": [-0.32, -3.25, -3.11], "Si25": [-0.07, -2.75, 3.96], "Si27": [-0.11, 2.76, 3.95], "Si28": [2.65, 0.04, 4.05], "O125": [4.5, -1.38, -1.39], "Si17": [-1.42, -4.16, 2.58], "Si18": [1.29, 4.14, 2.61], "O181": [3.53, 2.24, -2.93], "Hf211": [2.26, 3.7, -3.4], "Si6": [-4.7, -3.58, 0.2], "O123": [3.59, 4.66, -1.53]}, "top, those over 0.1 Å from the start": {"H238": [0.0, 0.0, 0.0], "Si11": [-0.1, -0.02, 1.55], "Si4": [1.25, 1.53, 0.16], "O117": [0.09, 2.58, -0.26], "Si20": [1.42, -1.37, 2.72], "Si12": [2.77, 2.83, 1.38], "Hf179": [1.37, 0.37, -4.13], "O181": [3.56, 2.41, -2.82], "Hf211": [2.2, 3.65, -3.55], "O123": [3.79, 4.87, -1.37]}, "end, those over 0.1 Å from the start": {"H238": [-0.91, -0.34, 0.54], "Si11": [0.14, 0.21, 1.62], "Si4": [1.3, 1.6, 0.16], "Si3": [-1.42, -1.8, 0.02], "O117": [0.17, 2.66, -0.34], "O118": [0.0, -2.52, -0.15], "O121": [-2.13, -1.36, -1.32], "O134": [0.21, -0.94, -3.03], "Si20": [1.43, -1.36, 2.75], "Si19": [-1.46, 1.47, 2.74], "O202": [0.74, 2.13, -3.27], "Hf174": [-1.79, -1.68, -3.27], "Si14": [-2.83, -2.74, 1.54], "Si12": [2.81, 2.87, 1.36], "Hf179": [1.32, 0.33, -4.14], "O197": [2.69, -0.97, -3.47], "O155": [-0.44, -3.32, -3.14], "Si27": [-0.02, 2.83, 4.03], "Si17": [-1.35, -4.16, 2.68], "O181": [3.58, 2.48, -2.77], "Hf211": [2.17, 3.61, -3.6], "Si6": [-4.61, -3.56, 0.27], "O123": [3.89, 4.97, -1.31]}}, "other_routes_in_r²SCAN": ["Its top lies 0.07 eV over the given one's."], "run_times": ["r²SCAN relaxation in our DFT code (237 atoms): 120 s on 16 vCPUs (AMD EPYC).", "r²SCAN single point with a search for lower states in our DFT code (237 atoms): 243 s on 16 vCPUs (AMD EPYC).", "sketches of the reaction's routes from a model of springs: 2 s on 2 vCPUs (AMD EPYC).", "searches for saddles and their ends with a learned potential, and not DFT (237 atoms): 11 s on one shared H100.", "r²SCAN single point in our DFT code, 4 runs (237 atoms): 167 to 255 s each on 16 vCPUs (AMD EPYC 9755, Intel Xeon 6975P-C).", "r²SCAN relaxation of a reaction's end in our DFT code, 8 runs (237 atoms): 218 to 615 s each on 16 vCPUs (AMD EPYC, Intel Xeon).", "r²SCAN elastic band in our DFT code, 2 runs (237 atoms): 1,778 to 2,621 s each on 32 vCPUs (AMD EPYC, AMD EPYC 9755).", "r²SCAN single point with a search for lower states in our DFT code, 3 runs (237 atoms): 15 to 21 s each on one H100.", "HSE06 relaxation in our DFT code (237 atoms): 712 s on 16 vCPUs (AMD EPYC).", "HSE06 single point with a search for lower states in our DFT code (237 atoms): 1,194 s on 32 vCPUs (AMD EPYC).", "HSE06 relaxation of a reaction's end in our DFT code, 2 runs (237 atoms): 33 to 34 s each on one H100.", "HSE06 elastic band in our DFT code (237 atoms): 373 s on one H100.", "HSE06 single point with a search for lower states in our DFT code, 3 runs (237 atoms): 55 to 72 s each on one H100.", "HISS single point with a search for lower states in our DFT code, 3 runs (237 atoms): 68 to 86 s each on one H100.", "HISS single point with a search for lower states in our DFT code (237 atoms): 1,365 s on 32 vCPUs (AMD EPYC).", "r²SCAN displacements of hydrogen in our DFT code, 3 runs (237 atoms): 376 to 890 s each on 16 vCPUs (AMD EPYC, Intel Xeon)."]}